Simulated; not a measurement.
{"formula": "BaCuZnSn2", "space_group": "I-4m2", "property": "relaxed structure and formation energy", "method": {"name": "r²SCAN", "program": "dft", "known_error": "On alloys and other crystals with few anions or none in our tests, it missed measured formation enthalpies by 0.05 eV per atom and volumes by 1.5% on average. Its competing phases and elements may have used any of our builds. Put on one zero, their energies agreed within 0.13 meV per atom in nine of ten, but about one magnetic run in fifty ended in another state."}, "notes": ["A learned potential took the relaxation's first steps, and DFT finished it. No distortion of lower symmetry was looked for, except any that an order of spins or orbitals brings, so the crystal may be unstable against one.", "The values with spin–orbit coupling rest on a further run, with no atom moved. All the others leave it out.", "The hull is built from a list of measured and predicted phases of these elements, in the same method. Most of those were relaxed by a learned potential and then loosely by DFT, which in a few left the potential's cell as it was.", "In our tests the cohesive energies of 22 transition metals missed by 0.4 eV per atom on average, and a compound carries its elements' errors in proportion.", "The states at the Fermi level are averaged over about 0.1 eV.", "The formation energy is relative to bcc Ba, fcc Cu, hcp Zn and grey Sn.", "Our list of phases has no other structure of this formula, so none was compared.", "r²SCAN puts grey tin, the reference for Sn, about 0.1 eV per atom too far below white tin, the metal (against the real difference in Mehl et al., arXiv:2010.07168). So a metal's formation energy can be about 0.1 eV too high for each Sn atom, as our fit to measured intermetallics also finds, with a wide scatter. That changes its energy above the hull only where elemental Sn is a competing phase."], "structure": {"cell": {"a": 4.672, "c": 11.349}, "sites": [["Ba", "2a", 0, 0, 0], ["Cu", "2c", 0, 0.5, 0.25], ["Zn", "2d", 0, 0.5, 0.75], ["Sn", "4e", 0, 0, 0.3695]], "relaxed_in": "r²SCAN", "before_relaxation": {"source": "a calculated one from the Alexandria database", "space_group": "I-4m2", "cell": {"a": 4.732, "c": 11.397}, "sites": [["Ba", "2a", 0, 0, 0], ["Cu", "2c", 0, 0.5, 0.25], ["Zn", "2d", 0, 0.5, 0.75], ["Sn", "4e", 0, 0, 0.3695]]}}, "values": {"formation_energy_eV_per_atom": -0.401, "energy_above_hull_meV_per_atom": 60, "cohesive_energy_eV_per_atom": 3.19, "band_gap_eV": 0.0, "states_at_fermi_level_per_eV_per_atom": 0.33, "unenhanced_sommerfeld_coefficient_mJ_per_K2_per_mol_of_atoms": 0.79, "density_g_per_cm3": 6.75, "volume_Å3_per_atom": 24.77, "magnetic_order": "none", "formation_energy_with_spin_orbit_eV_per_atom": -0.402, "band_gap_with_spin_orbit_eV": 0.0, "states_at_fermi_level_with_spin_orbit_per_eV_per_atom": 0.33, "dimensions_of_bonding": 3, "is_polar": false, "nearest_neighbours_Å": {"Cu–Sn": 2.7, "Zn–Sn": 2.7, "Ba–Sn": 3.62}, "neighbours": {"Ba": "8 Sn at 3.62 Å, 4 Cu at 3.68 Å and 4 Zn at 3.68 Å [2 more Sn at 4.19 Å]", "Cu": "4 Sn at 2.70 Å, 4 Zn at 3.30 Å and 4 Ba at 3.68 Å", "Zn": "4 Sn at 2.70 Å, 4 Cu at 3.30 Å and 4 Ba at 3.68 Å", "Sn": "2 Cu at 2.70 Å, 2 Zn at 2.70 Å, 1 Sn at 2.96 Å and 4 Ba at 3.62 Å [1 more Ba at 4.19 Å]"}, "lowest_mixture_of_other_formulas": [{"formula": "BaSn2", "space_group": "P-3m1", "share_of_atoms": 0.6, "formation_energy_eV_per_atom": -0.696, "structure_is_from": "the Materials Project"}, {"formula": "Cu5Zn8", "space_group": "I-43m", "share_of_atoms": 0.274, "formation_energy_eV_per_atom": -0.126, "structure_is_from": "the Materials Project"}, {"formula": "Cu3Zn", "space_group": "Pm-3m", "share_of_atoms": 0.126, "formation_energy_eV_per_atom": -0.076, "structure_is_by_analogy": true}], "energy_above_that_mixture_meV_per_atom": 60}, "notes_on_the_results": {"notes": ["No lower state came from starting with parallel spins."]}, "run_times": {"relaxation_and_ground_state": ["The learned potential PET-MAD, first guess at the structure, which DFT may not use (5 atoms): 14 s on 4 vCPUs (AMD EPYC).", "r²SCAN single point, 5 runs (5 atoms): from 5 s (75 k-points, spin-polarised) to 14 s (864 k-points) on 4 vCPUs (AMD EPYC), summing to 49 s.", "r²SCAN relaxation (5 atoms, 288 k-points, 4 steps): 11 s on 4 vCPUs (AMD EPYC).", "r²SCAN relaxation (5 atoms, 864 k-points, 4 steps): 10 s on 16 vCPUs (AMD EPYC).", "r²SCAN single point with band energies (5 atoms, 400 k-points, bands at 153 k-points): 22 s on 4 vCPUs (AMD EPYC).", "r²SCAN single point with density of states (5 atoms, 147 k-points, 1,176-point k-mesh for the density of states): 17 s on 4 vCPUs (AMD EPYC).", "r²SCAN+SOC single point with density of states (5 atoms, 147 k-points, 1,176-point k-mesh for the density of states): 17 s on 16 vCPUs (AMD EPYC).", "Together these used 15 vCPU-minutes."]}}